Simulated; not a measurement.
{"formula": "LaPtGe2", "space_group": "Cmcm", "property": "plasma frequency and Fermi velocity", "method": {"name": "r²SCAN", "program": "The DFT code and BoltzTraP2 26.3.1", "known_error": "In our tests on 28 metals, its plasma frequencies missed the measured ones by 13% in the median and were mostly too high, most of all in the magnets Fe and FeSn, at 1.7 and 2.6 times the measured."}, "notes": ["BoltzTraP2 interpolated the bands from 528 irreducible k-points. The sums over the Fermi surface are at 300 K, without spin–orbit coupling. The plasma frequency is Drude's, unscreened. All electrons are taken to have one mean free path λ, which isn't calculated. Correlations that make electrons heavier are left out."], "caution": "The crystal's structure or ground state is in some doubt; see the notes after the results.", "structure": {"cell": {"a": 4.43, "b": 17.27, "c": 4.432}, "sites": [["La", "4c", 0, 0.1086, 0.25], ["Pt", "4c", 0, 0.3203, 0.25], ["Ge", "4c", 0, 0.4635, 0.25], ["Ge", "4c", 0, 0.7499, 0.25]], "relaxed_in": "r²SCAN", "starting_structure": "a calculated one from the Open Quantum Materials Database"}, "values": {"plasma_frequency_eV": 4.24, "rms_fermi_velocity_1e5_m_per_s": 6.59, "resistivity_times_mean_free_path_1e-16_ohm_m2": 19.1, "lowest_plasma_frequency_eV": 2.93, "highest_plasma_frequency_eV": 5.01, "resistivity_times_mean_free_path_along_best_axis_1e-16_ohm_m2": 14.4, "resistivity_times_mean_free_path_along_worst_axis_1e-16_ohm_m2": 36.9}, "ground_state": {"method": "r²SCAN", "program": "dft", "energy_above_hull_meV_per_atom": 0, "magnetic_order": "none"}, "notes_on_the_results": {"notes": ["The plasma frequency is 5.01 eV along a, 4.49 along c and 2.93 along b, with a root mean square of 4.24.", "The resistivity times λ is 14.4 × 10⁻¹⁶ Ω m² along a, 16.5 along c and 36.9 along b, with a harmonic mean of 19.1.", "The remaining notes are on the crystal's structure and ground state.", "Learned potentials relaxed some other structures of this formula and put them higher, and DFT didn't calculate them, so one may still be lower."]}, "run_times": {"this_property": ["r²SCAN single point with band energies (8 atoms, 280 k-points, bands at 112 k-points): 23 s on 4 vCPUs (AMD EPYC).", "r²SCAN single point with band energies, 4 runs (8 atoms, 280 k-points): from 6 s (bands at 216 k-points) to 32 s (bands at 528 k-points) on 16 vCPUs, summing to 62 s.", "BoltzTraP2, band interpolation and Boltzmann transport, 3 runs (8 atoms, 5 bands): from 5 s (112 irreducible k-points) to 6 s (528 irreducible k-points) on 4 vCPUs (AMD EPYC), summing to 16 s.", "Together these used 19 vCPU-minutes."]}}